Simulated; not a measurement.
{"formula": "Sr3VSi2O8", "space_group": "P-3m1", "property": "infrared spectrum", "method": {"name": "r²SCAN+U (U = 1 eV on V), from the harmonic vibrations at Γ and the Born charges, with those charges from Berry phases, and with the electronic permittivity in HSE06", "program": "dft", "known_error": "In our tests of r²SCAN on 200 measured infrared and Raman lines of 41 crystals, half of the frequencies were within 1.6% and nine in ten within 7%, soft ones worst, but no intensity was compared with a measurement; none of those tests was on a magnet."}, "notes": ["In our tests HSE06's electronic permittivity was 5% below the measured one in MnO, and 7 to 25% below PBEsol+U's in four oxides.", "By symmetry, the optical modes are 5A1g + 6Eg, seen in Raman spectra alone; 6A2u + 7Eu, seen in infrared spectra alone; and A1u + A2g, seen in neither.", "Only a few kinds of bond are examined in naming a mode's motion, so it may also stretch others.", "The magnetic order has less symmetry than the atoms, and the modes are averaged over its domains, so any splitting that it causes is left out.", "The lines are at their harmonic, transverse frequencies, and a negative one is imaginary. Stability away from Γ wasn't calculated. Intensities are areas, averaged over directions and for a mole of the formula as it's written. A relative one has the largest as 100, and is null where symmetry forbids the line. Brackets give the direction of the field that is absorbed. Only the main shares of the kinetic energy are given.", "The remaining notes are on the crystal's structure and ground state.", "In our tests on oxides, the gap in r²SCAN with a U missed measured ones by 0.5 eV on average, and was about as often too wide as too narrow.", "r²SCAN+U can choose the wrong magnetic order, or give one to a crystal that really has none."], "caution": "Some of these results are doubtful; see the notes after them.", "values": {"infrared_active_lines": 13, "strongest_line_cm-1": null, "as_calculated_for_the_unstable_structure": {"strongest_line_cm-1": 884, "its_intensity_km_per_mol": 3580, "total_intensity_km_per_mol": 9282, "highest_polar_longitudinal_frequency_cm-1": 1123, "lines": [{"frequency_cm-1": -52, "symmetry": "Eu (⊥ c)", "relative_intensity": 10, "raman_active": false, "kinetic_energy": "Sr 49%, O 48%"}, {"frequency_cm-1": 89, "symmetry": "Eg", "relative_intensity": null, "raman_active": true, "kinetic_energy": "O 73%, Sr 20%"}, {"frequency_cm-1": 90, "symmetry": "A2g", "relative_intensity": null, "raman_active": false, "kinetic_energy": "O 100%", "motion": "turns SiO₄ groups"}, {"frequency_cm-1": 130, "symmetry": "Eg", "relative_intensity": null, "raman_active": true, "kinetic_energy": "Sr 78%, O 22%"}, {"frequency_cm-1": 133, "symmetry": "Eu (⊥ c)", "relative_intensity": 8, "raman_active": false, "kinetic_energy": "Sr 70%, O 28%"}, {"frequency_cm-1": 146, "symmetry": "A2u (∥ c)", "relative_intensity": 3, "raman_active": false, "kinetic_energy": "Sr 92%"}, {"frequency_cm-1": 148, "symmetry": "Eu (⊥ c)", "relative_intensity": 17, "raman_active": false, "kinetic_energy": "O 62%, Sr 26%"}, {"frequency_cm-1": 148, "symmetry": "A1g", "relative_intensity": null, "raman_active": true, "kinetic_energy": "Sr 91%"}, {"frequency_cm-1": 152, "symmetry": "A1u", "relative_intensity": null, "raman_active": false, "kinetic_energy": "O 100%", "motion": "turns SiO₄ groups"}, {"frequency_cm-1": 202, "symmetry": "A2u (∥ c)", "relative_intensity": 12, "raman_active": false, "kinetic_energy": "Sr 48%, O 25%, V 23%"}, {"frequency_cm-1": 213, "symmetry": "Eg", "relative_intensity": null, "raman_active": true, "kinetic_energy": "O 80%, Si 19%", "motion": "shifts SiO₄ groups"}, {"frequency_cm-1": 270, "symmetry": "Eu (⊥ c)", "relative_intensity": 14, "raman_active": false, "kinetic_energy": "V 66%, O 33%"}, {"frequency_cm-1": 291, "symmetry": "A1g", "relative_intensity": null, "raman_active": true, "kinetic_energy": "O 69%, Si 26%", "motion": "shifts SiO₄ groups"}, {"frequency_cm-1": 349, "symmetry": "A2u (∥ c)", "relative_intensity": 15, "raman_active": false, "kinetic_energy": "V 65%, O 25%", "motion": "stretches V–O"}, {"frequency_cm-1": 364, "symmetry": "Eg", "relative_intensity": null, "raman_active": true, "kinetic_energy": "O 99%", "motion": "bends SiO₄ groups"}, {"frequency_cm-1": 371, "symmetry": "Eu (⊥ c)", "relative_intensity": 5, "raman_active": false, "kinetic_energy": "O 88%", "motion": "bends SiO₄ groups"}, {"frequency_cm-1": 500, "symmetry": "Eu (⊥ c)", "relative_intensity": 10, "raman_active": false, "kinetic_energy": "O 53%, Si 41%", "motion": "bends SiO₄ groups"}, {"frequency_cm-1": 505, "symmetry": "A2u (∥ c)", "relative_intensity": 5, "raman_active": false, "kinetic_energy": "O 62%, Si 35%", "motion": "bends SiO₄ groups"}, {"frequency_cm-1": 505, "symmetry": "Eg", "relative_intensity": null, "raman_active": true, "kinetic_energy": "O 64%, Si 36%", "motion": "bends SiO₄ groups"}, {"frequency_cm-1": 546, "symmetry": "A1g", "relative_intensity": null, "raman_active": true, "kinetic_energy": "O 72%, Si 24%", "motion": "bends SiO₄ groups"}, {"frequency_cm-1": 884, "symmetry": "Eu (⊥ c)", "relative_intensity": 100, "raman_active": false, "kinetic_energy": "O 62%, Si 38%", "motion": "stretches Si–O antisymmetrically"}, {"frequency_cm-1": 889, "symmetry": "Eg", "relative_intensity": null, "raman_active": true, "kinetic_energy": "O 63%, Si 37%", "motion": "stretches Si–O antisymmetrically"}, {"frequency_cm-1": 891, "symmetry": "A2u (∥ c)", "relative_intensity": 6, "raman_active": false, "kinetic_energy": "O 96%", "motion": "stretches Si–O symmetrically"}, {"frequency_cm-1": 908, "symmetry": "A1g", "relative_intensity": null, "raman_active": true, "kinetic_energy": "O 100%", "motion": "stretches Si–O symmetrically"}, {"frequency_cm-1": 1034, "symmetry": "A2u (∥ c)", "relative_intensity": 54, "raman_active": false, "kinetic_energy": "O 61%, Si 39%", "motion": "stretches Si–O antisymmetrically"}, {"frequency_cm-1": 1037, "symmetry": "A1g", "relative_intensity": null, "raman_active": true, "kinetic_energy": "O 56%, Si 44%", "motion": "stretches Si–O antisymmetrically"}]}}, "structure": {"cell": {"a": 5.474, "c": 6.98}, "sites": [["Sr", "1a", 0, 0, 0], ["Sr", "2d", "1/3", "2/3", 0.3424], ["V", "1b", 0, 0, 0.5], ["Si", "2d", "1/3", "2/3", 0.7832], ["O", "2d", "1/3", "2/3", 0.0112], ["O", "6i", 0.1741, 0.8259, 0.6914]], "relaxed_in": "r²SCAN+U (U = 1 eV on V)", "starting_structure": "a calculated one from the Alexandria database"}, "ground_state": {"method": "r²SCAN+U", "program": "dft", "energy_above_hull_meV_per_atom": 4, "magnetic_order": "antiferromagnetic"}, "notes_on_the_results": {"notes": ["No line or strength counts as a value, since the structure is unstable.", "The Born charges, as means over directions and each element's atoms, are 2.58 for Sr, 1.89 for V, 3.17 for Si and −2.00 for O. A line's dipole needn't follow from the mean Born charges, since their principal values run from −2.93 to −1.54 for O.", "An imaginary frequency means that in r²SCAN+U the crystal would distort along that vibration. Moving the atoms along the vibration at 52i cm⁻¹ would lower the space group to Cm or C2, or further, depending on how its components are combined."]}, "run_times": {"this_property": ["r²SCAN+U finite-difference Γ-point phonons with their ground state (28 atoms, 32 k-points, spin-polarised): 6.5 min on 16 vCPUs (Intel Xeon).", "r²SCAN+U single point with Berry-phase polarisation, 27 runs (28 atoms, 60 k-points, spin-polarised): 11 to 75 s each on 16 vCPUs, summing to 18 min.", "HSE06 single point (28 atoms, 8 k-points, spin-polarised): 31 s on 16 vCPUs (Intel Xeon).", "HSE06 DFPT permittivity and Born charges with their ground state (28 atoms, 8 k-points, spin-polarised): 7.1 min on 32 vCPUs (Intel Xeon).", "Together these used 10 vCPU-hours."]}}